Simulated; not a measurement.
{"formula": "BaNiRh2", "space_group": "R-3m", "property": "plasma frequency and Fermi velocity", "method": {"name": "r²SCAN", "program": "The DFT code and BoltzTraP2 26.3.1", "known_error": "In our tests on 28 metals, its plasma frequencies missed the measured ones by 13% in the median and were mostly too high, most of all in the magnets Fe and FeSn, at 1.7 and 2.6 times the measured."}, "notes": ["BoltzTraP2 interpolated the bands from 16779 irreducible k-points. The sums over the Fermi surface are at 300 K, without spin–orbit coupling. The plasma frequency is Drude's, unscreened. All electrons are taken to have one mean free path λ, which isn't calculated. Correlations that make electrons heavier are left out.", "These are the figures of the magnetic order that is given, and can change much with that order.", "The remaining notes are on the crystal's structure and ground state.", "r²SCAN can give a metal moments that are too large, or that the real one lacks, and can choose the wrong order."], "caution": "The crystal's structure or ground state is in some doubt; see the notes after the results.", "structure": {"cell": {"a": 4.328, "c": 16.57}, "sites": [["Ba", "3a", 0, 0, 0], ["Ni", "3b", 0, 0, 0.5], ["Rh", "6c", 0, 0, 0.1808]], "relaxed_in": "r²SCAN", "starting_structure": "a calculated one from the Alexandria database"}, "values": {"plasma_frequency_eV": 2.83, "rms_fermi_velocity_1e5_m_per_s": 3.02, "resistivity_times_mean_free_path_1e-16_ohm_m2": 21.8, "lowest_plasma_frequency_eV": 0.41, "highest_plasma_frequency_eV": 3.45, "resistivity_times_mean_free_path_along_best_axis_1e-16_ohm_m2": 14.6, "resistivity_times_mean_free_path_along_worst_axis_1e-16_ohm_m2": null}, "ground_state": {"method": "r²SCAN", "program": "dft", "energy_above_hull_meV_per_atom": 58, "magnetic_order": "antiferromagnetic", "kind_of_order_is_decided_in_this_method": false}, "notes_on_the_results": {"notes": ["The plasma frequency is 3.45 eV in the ab plane and 0.41 along c, with a root mean square of 2.83. On their own k-mesh, these sums have 0.75 states per eV and atom at the Fermi level.", "The resistivity times λ is 14.6 × 10⁻¹⁶ Ω m² in the ab plane and 1200 along c, with a harmonic mean of 21.8. A product of over 999 isn't given as a value, since it is only rough, and the k-mesh's noise can make it far too low.", "The remaining notes are on the crystal's structure and ground state.", "The magnetic order is undecided, since the lowest states are too close to rank with confidence."]}, "run_times": {"this_property": ["r²SCAN single point with band energies, 57 runs (8 atoms, 1,352 k-points, spin-polarised): from 18 s (bands at 130 k-points) to 2.4 min (bands at 320 k-points) on 16 vCPUs, summing to 74 min.", "BoltzTraP2, band interpolation and Boltzmann transport, 5 runs (8 atoms, 16 bands): from 5 s (60 irreducible k-points) to 41 s (2,520 irreducible k-points) on 4 vCPUs (Intel Xeon), summing to 65 s.", "BoltzTraP2, band interpolation and Boltzmann transport, 2 runs (8 atoms, 16 bands): 3.2 min (7,600 irreducible k-points) and 24 min (16,779 irreducible k-points) on 32 vCPUs.", "Together these used 34 vCPU-hours."]}}